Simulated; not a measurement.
{"formula": "As2O3", "space_group": "P2_1", "property": "Bader charges", "method": {"name": "r²SCAN+rVV10, with Bader's analysis of the density", "program": "our DFT code", "known_error": "In our tests on over 100 crystals, our DFT code's and VASP's mean charges of an element differed by 0.01 e in the median, and by about 0.3 e at most, in perchlorates, where our DFT code's match a calculation with all the electrons."}, "notes": ["A Bader charge is not an oxidation state: in a salt it's usually smaller, and in an alloy it also counts how the atoms share the space.", "Our own script averages the atoms' charges, and gives any maximum of the density on a bond between two like atoms of a non-metal or metalloid to those atoms.", "The remaining notes are on the crystal's structure and ground state.", "The gap in r²SCAN+rVV10 is typically 20 to 30% too narrow, by our tests."], "caution": "The crystal's structure or ground state is in some doubt; see the notes after the results.", "values": {"mean_charges_e": {"As": 1.83, "O": -1.22}, "mean_basin_volumes_Å3": {"As": 17.2, "O": 15.1}}, "structure": {"cell": {"a": 8.213, "b": 4.505, "c": 8.839, "beta": 102.72}, "sites": [["As", "2a", 0.0805, -0.0198, 0.1238], ["As", "2a", 0.1321, 0.4247, 0.5623], ["As", "2a", 0.368, 1.116, 0.9393], ["As", "2a", 0.4197, 0.5, 0.376], ["O", "2a", 0.0462, 0.7974, 0.9373], ["O", "2a", 0.0733, 0.8062, 0.5356], ["O", "2a", 0.2182, 0.3738, 0.3923], ["O", "2a", 0.2785, 0.1236, 0.1088], ["O", "2a", 0.4601, 0.6737, 0.5658], ["O", "2a", 0.4296, 0.4973, 0.9553]], "relaxed_in": "r²SCAN+rVV10", "starting_structure": "a calculated one from the Materials Project"}, "ground_state": {"method": "r²SCAN+rVV10", "program": "our DFT code", "energy_above_hull_meV_per_atom": 11, "magnetic_order": "none"}, "notes_on_the_results": {"notes": ["The remaining notes are on the crystal's structure and ground state.", "The crystal's relaxation moved far from the starting structure.", "The crystal lies 11 meV per atom above another structure of this formula, a measured one (COD 9009693) in space group P2_1/c."]}, "run_times": {"this_property": ["Our DFT code, r²SCAN+rVV10 single point with Bader charges (20 atoms, 120 k-points): 20 s on 16 vCPUs (AMD EPYC)."]}}